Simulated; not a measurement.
{"formula": "CsLiFe2Br8", "space_group": "C2/m", "property": "electric field gradients and quadrupole couplings", "method": {"name": "r²SCAN+U+rVV10 (U = 2.5 eV on Fe)", "program": "dft", "known_error": "In our tests on 74 crystals, none a known magnet or with a U, 83 quadrupole couplings lay typically 10% from the measured ones, but small ones can be far off, and in four salts with nearly degenerate d orbitals Fe's Mössbauer splittings were mostly 1.6 to 3 times too large."}, "notes": ["The gradients are for atoms at rest. Vzz is the tensor's principal value of largest size. A coupling is the size of eQVzz/h, for the isotope's tabulated quadrupole moment Q (Stone, IAEA, INDC(NDS)-0833, 2021). A site's number counts its element's sites in the structure's order.", "The gradients are those of the magnetic state, whose order, uneven filling of the orbitals or slight distortion can give a site a gradient or an asymmetry that the structure's symmetry forbids. Where it makes a site's atoms differ, the largest is given. An NQR line leaves out the hyperfine field of that order, which would split it.", "The remaining notes are on the crystal's structure and ground state.", "In our tests on five chlorides and bromides, the gap in r²SCAN with a U was up to 1.5 eV too narrow.", "r²SCAN+U+rVV10 can choose the wrong magnetic order, or give one to a crystal that really has none."], "caution": "Some of these results are doubtful; see the notes after them.", "values": {"sites": {"Cs": {"Vzz_1e21_V_per_m2": -6.79, "asymmetry": 0.86, "isotope": "133Cs", "quadrupole_coupling_size_MHz": 0.563, "highest_NQR_line_MHz": 0.111}, "Li": {"Vzz_1e21_V_per_m2": 0.033, "asymmetry": 0.87, "isotope": "7Li", "quadrupole_coupling_size_MHz": 0.032, "highest_NQR_line_MHz": 0.018}, "Fe": {"Vzz_1e21_V_per_m2": -1.31, "asymmetry": 0.59}, "Br1": {"Vzz_1e21_V_per_m2": 22.5, "asymmetry": 0.27, "Vzz_axis": "towards a neighbouring Fe", "isotope": "79Br", "quadrupole_coupling_size_MHz": 168, "highest_NQR_line_MHz": 84.9}, "Br2": {"Vzz_1e21_V_per_m2": 21.8, "asymmetry": 0.15, "Vzz_axis": "towards a neighbouring Fe", "isotope": "79Br", "quadrupole_coupling_size_MHz": 163, "highest_NQR_line_MHz": 81.6}, "Br3": {"Vzz_1e21_V_per_m2": 22.3, "asymmetry": 0.14, "Vzz_axis": "towards a neighbouring Fe", "isotope": "79Br", "quadrupole_coupling_size_MHz": 167, "highest_NQR_line_MHz": 83.6}}}, "structure": {"cell": {"a": 10.819, "b": 7.568, "c": 9.953, "beta": 102.07}, "sites": [["Cs", "2a", 0, 0, 0], ["Li", "2c", 0, 0, 0.5], ["Fe", "4i", 0.4027, 0, 0.7047], ["Br", "4i", 0.2469, 0, 0.5029], ["Br", "4i", 0.3259, 0, 0.9092], ["Br", "8j", 0.037, 0.2525, 0.7052]], "relaxed_in": "r²SCAN+U+rVV10 (U = 2.5 eV on Fe)", "starting_structure": "a calculated one from the Alexandria database"}, "ground_state": {"method": "r²SCAN+U+rVV10", "program": "dft", "energy_above_hull_meV_per_atom": 37, "magnetic_order": "antiferromagnetic"}, "notes_on_the_results": {"notes": ["By Löwdin's projections, Br1's p orbital along the axis of Vzz holds 1.72 electrons, and the two across it 1.90 each on average; Br2's p orbital along the axis of Vzz holds 1.71 electrons, and the two across it 1.88 each on average; Br3's p orbital along the axis of Vzz holds 1.72 electrons, and the two across it 1.89 each on average. These counts move charge from anions to cations, so they compare only between sites with like neighbours, and to about 0.03 electron. In our tests an imbalance of under 0.2 electron followed the gradient poorly.", "Where the asymmetry is near 1, Vzz's sign and axis say little."]}, "run_times": {"this_property": ["r²SCAN+U+rVV10 single point with electric field gradients (24 atoms, 54 k-points, spin-polarised): 84 s on 16 vCPUs (Intel Xeon).", "r²SCAN+U+rVV10 single point (24 atoms, 54 k-points, spin-polarised): 47 s on 16 vCPUs (AMD EPYC).", "Together these used 35 vCPU-minutes."]}}